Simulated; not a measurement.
{"formula": "KSi2P3", "space_group": "C2/c", "property": "an insulator's quasiparticle gap, as photoemission measures it", "method": {"name": "G₀W₀, starting from the crystal as relaxed in r²SCAN", "program": "dft", "settings": {"start": "HSE06"}, "as_run": ["G₀W₀ from HSE06, by the DFT code, on the structure that r²SCAN relaxed in the DFT code, with the screening's full dependence on frequency and without spin–orbit coupling or phonons."], "by_quantity": ["band gap, least direct gap: G₀W₀ from HSE06"], "in_general": "One step of many-body perturbation theory corrects a starting functional's band edges for screened exchange and correlation. Excitons, phonons and spin–orbit coupling, which usually lower absorption edges, are left out. Started from r²SCAN it averaged 0.1 eV above 24 simple solids' measured gaps, and started from HSE06 0.3, scattering by 0.2. From r²SCAN, shallow filled d levels left gaps too narrow, by 1.4 eV in CuCl and 0.5 in ZnO, probably partly because our basis is incomplete. The DFT code calculates the quasiparticle levels. Our own scripts extrapolate them in plane waves and k-points, interpolate the corrections onto the crystal's denser bands, and for heavy atoms may estimate spin–orbit coupling from its effect in r²SCAN.", "caveats": ["Those differ slightly, which adds to the error of any difference between the runs, and can by itself fail a check."]}, "notes": ["G₀W₀ from HSE06, by the DFT code, on the structure that r²SCAN relaxed in the DFT code, with the screening's full dependence on frequency and without spin–orbit coupling or phonons."], "structure": {"cell": {"a": 10.17, "b": 10.169, "c": 21.15, "beta": 96.91}, "sites": [["K", "8f", 0.0791, 0.1877, 0.0678], ["K", "8f", 0.1703, 0.4371, 0.432], ["Si", "4e", 0, 0.0605, 0.25], ["Si", "4e", 0, 0.5643, 0.25], ["Si", "8f", 0.0311, 0.1876, 0.874], ["Si", "8f", 0.2191, 0.4376, 0.6265], ["Si", "8f", 0.2481, 0.1876, 0.75], ["P", "8f", 0.0786, 0.3129, 0.5637], ["P", "8f", 0.1019, 0.4306, 0.185], ["P", "8f", 0.1155, 0.0554, 0.6838], ["P", "8f", 0.1345, 0.1942, 0.3151], ["P", "8f", 0.1487, 0.3197, 0.8162], ["P", "8f", 0.1719, 0.0624, 0.9364]], "relaxed_in": "r²SCAN", "starting_structure": "a measured one from the Crystallography Open Database"}, "values": {"band_gap_by_G₀W₀_from_HSE06_in_eV": 2.13, "least_direct_gap_by_G₀W₀_from_HSE06_in_eV": 2.23, "excess_of_the_least_direct_gap_over_the_band_gap_by_G₀W₀_from_HSE06_in_eV": 0.1}, "notes_on_the_results": {"notes": ["Band gap by G₀W₀: 2.13 eV, indirect, from a point near k = (0.27, 0.27, 0) to Γ. At their nearest, the two edges' k-points lie 0.23 Å⁻¹ apart. The least direct gap is 2.23 eV, at Γ. Here k is in the reciprocal axes of the conventional cell.", "In HSE06, G₀W₀'s two edge states lie 1.67 eV apart. With bare exact exchange in place of HSE06's exchange and correlation they would lie 7.0 eV apart, so screening takes back 4.9 eV. The quasiparticles' weights Z are 0.77 at the top and 0.80 at the bottom.", "Convergence: 16 k-points, with the screening and the empty bands cut off at 100 eV, give an unconverged 2.04 eV. Extrapolating the mesh, from 4 and 16 points, changes that by −0.01 eV. Extrapolating the basis, by runs with harder PAW files and cutoffs of up to 220 eV on a coarser mesh, from r²SCAN, and by a remainder that is fitted to higher cutoffs in small cells, changes it by +0.10 eV. The numerical error is about ±0.06 eV, mostly from the basis."], "on_the_method": {"caveats": ["The numerical error is about ±0.06 eV, mostly from the basis."], "uncertainty_of_the_calculation": {"band gap": "0.06 eV"}}}, "run_times": {"this_calculation": ["G₀W₀@HSE06 quasiparticle energies with their ground state (48 atoms, 2 k-points, 2,593 bands, 100 eV screening cutoff): 92 s on 16 vCPUs (AMD EPYC).", "G₀W₀@HSE06 quasiparticle energies with their ground state, 2 runs (48 atoms, 2,593 bands, 100 eV screening cutoff): 92 s (4 k-points) and 9.6 min (16 k-points) on 60 vCPUs.", "G₀W₀@r²SCAN quasiparticle energies with their ground state (48 atoms, 2 k-points, 2,593 bands, 100 eV screening cutoff): 78 s on 16 vCPUs (Intel Xeon).", "G₀W₀@r²SCAN quasiparticle energies with their ground state (48 atoms, 2 k-points, 2,781 bands, 105 eV screening cutoff): 23 min on 16 vCPUs (Intel Xeon).", "G₀W₀@r²SCAN quasiparticle energies with their ground state, 2 runs (48 atoms, 2 k-points): 26 min (5,353 bands, 165 eV screening cutoff) and 1.9 h (8,173 bands, 220 eV screening cutoff) on 60 vCPUs (AMD EPYC).", "G₀W₀@r²SCAN quasiparticle energies with their ground state, out of memory (48 atoms, 2 k-points, 260 eV screening cutoff): 4 s on 60 vCPUs (AMD EPYC).", "r²SCAN single point with band energies (48 atoms, 15 k-points, bands at 3 k-points): 9 s on 16 vCPUs (AMD EPYC).", "Together these used 161 vCPU-hours."]}}